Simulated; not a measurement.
{"film": "amorphous In–Ga–Zn oxide (In:Ga:Zn = 2:1:3)", "defect": "two H in an oxygen vacancy", "method": "Plane-wave PAW DFT in VASP 6.6.1, with the potentials In_d, Ga_d_GW, Zn, O and H, at 450 eV, in a periodic amorphous cell of about 72 metal atoms, made self-consistent at the one k-point (¼, ¼, ¼). Each run begins with a rough one in PBEsol, which in a charged cell gives a BRMIX warning, as it starts from neutral atoms. Every run is a single point at a structure that r²SCAN relaxed in our DFT code, in a cell that a learned potential had quenched. A defect's structure is a minimum from a search about one site. It needn't be the lowest there, nor its charge the stable one. The cell has one defect for about 100 O, and a uniform background cancels any charge. Its O are matched to the perfect film's by the least movement, which also names any vacant site, and a distance from the defect is from the nearest of that site and its H. r²SCAN and LAK are meta-GGAs, and HSE06 is a screened hybrid. A quadrupole coupling, as NMR sees it, is C_Q = eQV_zz/h, where V_zz is the largest principal value in size of the electric field gradient at the nucleus, with the atoms at rest and no spin. η is that tensor's asymmetry, from 0 to 1, and near 1 the sign of C_Q means little. Q is 2.85783 for ²H, −25.58 for ¹⁷O, 772 for ¹¹⁵In, 107 for ⁷¹Ga and 122 for ⁶⁷Zn, in mb (Pyykkö, Mol. Phys. 116, 1328, 2018), the last good to 8%. The cores are frozen, so their polarisation is left out. The atoms described are any H, any hydroxyl's O, the nearest metal to any H on metal and, where electrons are trapped, the nearby metal or pair of metals whose spheres gain most s electrons in r²SCAN. Beside an H, those must also match the metals that hold the electrons in our DFT code. If that leaves no O or no metal, the most changed one is added, which is that within 4 Å whose 1s level the defect moves most, up or down. In, Ga and Zn count as bonded to O within 2.65, 2.35 and 2.5 Å, and to H within 2.45, 2.2 and 2.25, and H to O within 1.3.", "film's_making": "The film is modelled by 7 cubic, periodic and stoichiometric cells of 162 atoms, with no surface and no hydrogen of their own. A learned potential cooled each from a melt, at 10 K/ps from 1,900 to 700 K, at no pressure. 3 more of this film's cells were dropped for beginning to crystallise. r²SCAN relaxed the cells to zero pressure, though a cube keeps a shear stress of about 1 GPa, and aged them: it put a vacancy (neutral, and +2) or a proton at each O, or a hydride beside each metal atom, relaxed, undid that and relaxed again, and kept any form that was over 0.04 eV lower with no O–O or metal–metal bond. A wider search can still find lower ones. A sputtered or ALD film isn't made so, and its structure may differ.", "known_errors": "Against PySCF's r²SCAN with all electrons in 11 small molecules, the gradients at In, Ga and Zn were on average 10 to 12% too small with the usual potentials, and 2 to 4% with semicore ones, which free the next s and p shells. With either they were about 4% too small at O, and 3% too large at H. In four cells of amorphous InGaZnO₄, semicore potentials raised In's by 10%, Ga's by 9% and Zn's by 4%. No value here is corrected for that. In five defects' cells with the usual potentials, a cutoff of 600 eV or four k-points moved an element's in r²SCAN by under 1% on average. No larger cell was tried, and no second code has repeated a film.", "lab_check": "Against seven measured couplings of Zn, Ga and O in crystalline oxides and hydroxides, r²SCAN's median miss was 20%, which misses our bar of 15%, LAK's 20% and HSE06's 18%. r²SCAN's were 20 to 26% too small at three Ga, 43% at the one Zn, and up to 17% too large at three O. With semicore potentials, which we tried afterwards, its median miss was 18%. We found none at In or H, or in a film.", "series": "Quadrupole couplings: pairs of H in oxygen vacancies in amorphous In–Ga–Zn oxide (In:Ga:Zn = 2:1:3)", "cell": {"name": "cell 5, site 154", "atoms_with_no_defect": "In24 Ga12 Zn36 O90", "side_Å": 12.71, "film's_density_g/cm³": 6.06}, "charge": "0", "hydrogen_is": "two H on metals", "metals_about_the_vacant_site_in_the_perfect_film": "In3Zn", "atoms_within_4_Å_of_the_defect_or_described_below,_by_their_numbers_in_this_cell,_xyz_in_Å": "the vacant site: 0.17 0.32 -0.35; H 161: 0.00 0.00 0.00; H 162: 2.01 3.62 -1.49; Zn 56: 1.67 3.65 0.03; In 1: 1.77 0.04 0.83; In 4: -1.67 -0.47 -0.91; O 141: -1.77 1.73 -0.77; Zn 52: -0.83 2.12 1.01; O 154: 0.23 2.58 -2.96; In 9: 1.30 0.76 -2.62; O 137: 2.65 0.84 -0.94; O 89: -0.53 -0.29 -2.80; O 142: 0.75 -1.39 2.10; O 96: 1.14 2.16 1.26; Zn 58: -0.90 -2.22 1.25; O 81: -0.74 -2.55 -0.68; Ga 29: 0.75 4.10 -3.89; O 148: 3.53 3.94 0.84; O 91: 4.76 2.95 -1.82; Zn 71: 4.27 5.10 -0.53; O 146: 2.65 3.93 -4.28; O 103: 0.85 5.42 0.44; O 147: 1.02 5.86 -3.20; Zn 69: 0.62 6.31 -1.23; Zn 45: 1.14 -2.62 -1.26; In 3: 4.26 2.03 0.05; O 107: 3.81 6.13 -2.13; O 112: 2.57 -1.85 -0.05; O 110: -2.71 -1.41 0.83; O 77: -2.20 1.33 2.17; In 14: 4.22 2.56 -3.82; O 155: 1.82 -1.69 -2.85; Ga 27: -1.52 2.91 -2.36; In 18: 3.00 5.98 -4.15; O 158: 2.94 0.89 -3.85; O 157: -1.66 4.32 -1.01; Zn 65: 1.95 -2.96 1.51; Zn 40: 3.87 -0.71 -1.33", "nuclei": [{"nucleus": "²H of atom 161", "is": "an H on metal", "neighbours_(and_how_many_O_each_metal_has)": "In at 1.96 Å (5 O), In at 1.96 Å (5 O); nearest O at 2.60 and 2.63 Å", "C_Q_MHz": {"r²SCAN": 0.056, "LAK": 0.059, "HSE06": 0.058}, "η": {"r²SCAN": 0.04, "LAK": 0.05, "HSE06": 0.04}}, {"nucleus": "²H of atom 162", "is": "an H on metal", "neighbours_(and_how_many_O_each_metal_has)": "Zn at 1.56 Å (3 O); nearest O at 2.53 and 2.81 Å", "C_Q_MHz": {"r²SCAN": 0.068, "LAK": 0.071, "HSE06": 0.069}, "η": {"r²SCAN": 0.03, "LAK": 0.03, "HSE06": 0.03}}, {"nucleus": "¹⁷O of atom 137", "is": "the most changed O within 4 Å", "neighbours_(and_how_many_O_each_metal_has)": "Zn at 2.01 Å (4 O), In at 2.13 Å (5 O), In at 2.16 Å (5 O), In at 2.23 Å (5 O)", "from_the_defect_Å": 2.6, "in_the_perfect_film": "Zn at 1.99 Å (4 O), In at 2.14 Å (5 O), In at 2.17 Å (6 O), In at 2.21 Å (6 O)", "moved_from_there_Å": 0.19, "in_the_perfect_film_in_r²SCAN": {"C_Q_MHz": -2.98, "η": 0.53}, "C_Q_MHz": {"r²SCAN": -3.39, "LAK": -3.25, "HSE06": -3.59}, "η": {"r²SCAN": 0.33, "LAK": 0.32, "HSE06": 0.31}}, {"nucleus": "¹¹⁵In of atom 1", "is": "the nearest metal to an H on metal", "neighbours": "O at 2.13, 2.16, 2.18, 2.23 and 2.26 Å; H at 1.96 Å; nearest metal Zn at 3.08 Å", "from_the_defect_Å": 1.96, "in_the_perfect_film": "O at 2.10, 2.17, 2.18, 2.20, 2.21 and 2.25 Å; nearest metal Zn at 3.05 Å", "moved_from_there_Å": 0.1, "in_the_perfect_film_in_r²SCAN": {"C_Q_MHz": 124, "η": 0.77}, "C_Q_MHz": {"r²SCAN": 115, "LAK": 114, "HSE06": 117}, "η": {"r²SCAN": 0.79, "LAK": 0.78, "HSE06": 0.83}}, {"nucleus": "⁶⁷Zn of atom 56", "is": "the nearest metal to an H on metal", "neighbours": "O at 1.99, 2.01 and 2.06 Å; H at 1.56 Å; nearest metal Zn at 3.03 Å", "from_the_defect_Å": 1.56, "in_the_perfect_film": "O at 1.81, 1.85 and 2.02 Å; nearest metal Zn at 2.88 Å", "moved_from_there_Å": 0.61, "in_the_perfect_film_in_r²SCAN": {"C_Q_MHz": 51.1, "η": 0.81}, "C_Q_MHz": {"r²SCAN": -23.6, "LAK": -24.0, "HSE06": -25.1}, "η": {"r²SCAN": 0.85, "LAK": 0.86, "HSE06": 0.81}}], "other_atoms_within_4_Å": {"columns": "the atom (and its neighbours), its distance from the defect in Å, C_Q in MHz in the perfect film in r²SCAN, the same here in r²SCAN, LAK and HSE06, and η here in r²SCAN", "rows": ["In 4 (5 O and 1 H, was 6 O) 1.96 -183 102 100 105 0.71", "O 141 (InGaZn2) 2.44 -1.95 1.82 1.67 1.96 0.86", "Zn 52 (4 O, was 5 O) 2.47 17.6 21.2 21.7 21.5 0.55", "O 154 (InGa2) 2.53 5.04 6.12 5.74 6.39 0.23", "In 9 (5 O, was 6 O) 2.57 -183 -256 -254 -272 0.35", "O 89 (In2Zn2) 2.61 2.15 2.99 2.80 3.17 0.91", "O 142 (In2Zn2) 2.63 -2.84 -2.85 -2.68 -2.97 0.79", "O 96 (InZn3) 2.63 3.46 2.18 2.12 2.21 0.37", "Zn 58 (4 O) 2.70 19.7 21.3 21.7 21.7 0.95", "O 81 (InZn3) 2.74 -1.27 -1.11 -1.03 -1.11 0.42", "Ga 29 (4 O) 2.75 17.3 17.3 17.4 17.8 0.40", "O 148 (InZn3) 2.81 2.44 2.79 2.73 2.86 0.55", "O 91 (In2Ga) 2.86 4.45 4.39 4.09 4.64 0.66", "Zn 71 (4 O) 2.87 21.8 25.3 25.9 25.9 0.90", "O 146 (In3Ga) 2.88 3.22 3.46 3.26 3.63 0.59", "O 103 (Zn4, was Zn3) 2.88 4.85 2.18 2.13 2.20 0.48", "O 147 (InGaZn2) 2.98 3.39 3.57 3.39 3.68 0.65", "Zn 69 (4 O) 3.03 -31.7 -24.3 -24.6 -25.5 0.26", "Zn 45 (4 O) 3.13 -13.8 -13.6 -13.9 -14.1 0.12", "In 3 (5 O) 3.15 234 184 183 197 0.63", "O 107 (InGaZn2) 3.15 1.69 -1.71 1.61 -1.82 0.99", "O 112 (InZn3) 3.17 -2.99 -2.63 -2.54 -2.67 0.21", "O 110 (In2Zn2) 3.17 -3.38 -3.30 -3.17 -3.52 0.63", "O 77 (Zn4) 3.37 1.85 1.85 1.79 1.90 0.93", "In 14 (5 O, was 4 O) 3.38 193 -201 -198 -214 0.83", "O 155 (In2Zn2) 3.61 -1.80 -1.53 -1.45 -1.71 0.70", "Ga 27 (5 O) 3.68 9.9 8.8 8.8 9.1 0.96", "In 18 (6 O) 3.69 -184 -184 -182 -193 0.90", "O 158 (In3) 3.72 5.83 5.51 5.15 5.76 0.51", "O 157 (Ga2Zn) 3.76 3.07 4.24 3.99 4.42 0.78", "Zn 65 (4 O) 3.86 21.0 23.1 23.5 23.8 0.32", "Zn 40 (4 O) 3.97 -27.6 -26.0 -26.4 -26.8 0.77"]}, "run_times": ["r²SCAN ground state, with core levels and field gradients, in VASP, 2 runs (162 to 163 atoms): 600 to 615 s each on 16 vCPUs (AMD EPYC).", "LAK ground state, with core levels and field gradients, in VASP (163 atoms): 507 s on 16 vCPUs (Intel Xeon).", "HSE06 ground state, with core levels and field gradients, in VASP (163 atoms): 3,052 s on 16 vCPUs (AMD EPYC)."]}